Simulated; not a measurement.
{"formula": "YSc3O6", "space_group": "Ia-3", "property": "barrier to an ion's migration", "of": {"ion": "O", "charge": -2, "mechanism": "vacancy", "path": "the easiest"}, "method": {"name": "HSE06 in a supercell, on paths from nudged elastic bands in the learned potential PET-MAD", "program": "The DFT code, with UPET 0.3.1 and ASE 3.30 for the paths", "known_error": "In our tests on 21 barriers of charged defects in insulators, nearly all of them vacancies, HSE06 missed the measured one by 0.16 eV on average and was too low in 17, where r²SCAN missed by 0.13 eV."}, "notes": ["The barrier is the least energy, above the lowest form of one isolated vacancy, at which the hops that were found join into an endless path. The energy to make the vacancy, its binding to other defects, and zero-point motion are left out.", "The supercell has 80 atoms and repeats every 10.0 Å, with the crystal's lattice held. The vacancy is made by removing O²⁻, against a uniform background charge, so no polaron goes with it. The lattice is r²SCAN's, and HSE06's own could give another barrier. The potential has no notion of charge, so its own energies may be those of another charge.", "The potential's own values and the size corrections come from structures that the learned potential PET-MAD relaxed and DFT didn't. The potential was trained on r²SCAN, and has no notion of charge.", "Each energy has its own size correction, for the strain between the defect and its periodic copies, which the potential finds in a cell of 320 atoms. By a sum over point charges, the charge's interaction with its copies makes the barrier too high by about 0.5 eV divided by the static permittivity, which wasn't calculated.", "HSE06 samples the supercell's whole zone with one special k-point.", "Fixed settings of the search for hops, unless a run says otherwise: BFGS relaxes the defect's forms to 0.015 eV/Å or for 150 steps, whichever comes first. A band starts with 5 to 9 images between its ends, and has springs of 1 eV/Å² and the improved tangent. FIRE moves it to 0.3 eV/Å or for 25 steps, and then, with its top image climbing and looser limits for the others, to 0.04 eV/Å or for 80 steps. A band that passes a resting place is split there. A top image that hasn't settled is then moved on its own, by BFGS. A hop is given up if its ends relax to other places, if over 0.12 eV/Å is left on its top image, or if an atom jumps over 2.2 Å between images. In a larger cell BFGS relaxes each form and saddle to 0.01 eV/Å or for 110 steps, with a saddle kept from moving along its band. Any band still running 120 minutes into the search is stopped, and so is any relaxation at 180 minutes.", "Fixed settings of DFT's correction of a hop: it takes up to 10 quasi-Newton steps, which start from the potential's force constants and move no atom over 0.2 Å. They end once the next is predicted to change the energy by under 0.02 eV, or 0.06 after the last that is allowed, and that change is added. A saddle whose first forces reach 0.15 eV/Å (rms) is also tested by a step off it, if any step is left. HSE06 takes its own such steps after the semilocal functional's, from that one's geometry and force constants wherever it has settled the cell.", "The remaining notes are on the crystal's structure and ground state.", "The gap in r²SCAN is typically 20 to 30% too narrow, by our tests."], "caution": "Some of these results are doubtful; see the notes after them.", "values": {"barrier_eV": 0.66, "path_crosses_the_crystal": "in all three directions", "hops_calculated_in_DFT": [{"between": "two O sites", "length_Å": 2.71, "saddle_above_the_lowest_form_eV": 0.66}], "neighbours_of_the_moving_ion": {"at_the_limiting_saddle": "2 Sc at 1.94 to 1.98 Å and 2 Y at 2.74 to 2.94 Å", "nearest_other_atom_there": "O at 2.67 Å", "nearest_Sc_there_had_they_not_moved": "1.62 to 1.75 Å", "nearest_Sc_when_it_is_on_its_lattice_site": "3 at 2.08 to 2.24 Å"}, "size_correction_in_the_barrier_eV": -0.01, "by_the_learned_potential_alone": {"barrier_eV": 0.78, "energies_along_the_limiting_hop_without_size_correction_eV": [0.01, 0.24, 0.6, 0.79, 0.61, 0.23, 0.01], "limiting_hop_bows_by_Å": 0.3}}, "structure": {"cell": {"a": 10.032}, "sites": [["Y", "8a", 0, 0, 0], ["Sc", "24d", 0.2804, 0, 0.25], ["O", "48e", 0.1022, 0.1484, 0.6318]], "relaxed_in": "r²SCAN", "starting_structure": "an ordered model of a disordered alloy, made by putting other elements into a structure from the Materials Project or the Crystallography Open Database and relaxing it with the learned potential PET-OMat"}, "ground_state": {"method": "r²SCAN", "program": "dft", "energy_above_hull_meV_per_atom": 33, "magnetic_order": "none"}, "notes_on_the_results": {"notes": ["The path also needs 1 other kind of hop, with a lower saddle, which this calculation left to the potential.", "For comparison, r²SCAN by the DFT code puts the limiting saddle 0.69 eV above the same form of the vacancy, with the same correction for the cell's size, where HSE06 has 0.66.", "On the vacancy and the saddle as r²SCAN had relaxed them, HSE06 found forces of 0.05 and 0.05 eV/Å (rms), so small that the gain from relaxing was only estimated.", "In the supercell the potential has 0.79 eV for the saddle that limits its own easiest path, and on the same structures, with no atom moved, a second potential, PET-OMat, has 0.84 eV.", "The search follows a limited number of forms and hops, and can miss a lower path. Of 8 candidate hops, 6 were followed to a saddle."]}, "run_times": {"this_property": ["HSE06 single point, 3 runs: from 14 s (40 atoms, 2×2×2 k-mesh) to 42 s (79 atoms, 1 k-point, charged cell) on 16 vCPUs (AMD EPYC), summing to 98 s.", "r²SCAN single point, 5 runs: from 8 s (40 atoms, 2×2×2 k-mesh) to 21 s (79 atoms, 1 k-point, charged cell) on 4 vCPUs (AMD EPYC), summing to 90 s.", "The learned potential PET-MAD, relaxations and nudged elastic bands for a vacancy's hops (79 atoms, at least 6 paths, minima and saddles relaxed again with 319 atoms): 7.3 min on 16 vCPUs (AMD EPYC).", "The learned potential PET-MAD, finite-difference Hessian to precondition DFT's steps, 2 runs (79 atoms): 71 to 73 s each on 4 vCPUs (AMD EPYC).", "Together these used 2.7 vCPU-hours."]}}